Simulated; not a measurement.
{"formula": "SnO2", "space_group": "I4/m", "property": "band gap under pressure", "method": {"name": "r²SCAN, from cells of slightly less and more volume with the shape and atoms relaxed, at 0 K", "program": "dft", "known_error": "In our tests of r²SCAN on nine mostly stiff crystals without moments, the gap's dE/d ln V was on average 1.0 eV from the measured one and its dE/dP 7 meV per GPa, though a soft crystal's error per GPa can be many times that."}, "notes": ["The slopes leave out spin–orbit coupling, which can change them.", "The remaining notes are on the crystal's structure and ground state.", "The gap in r²SCAN is typically 20 to 30% too narrow, by our tests."], "values": {"gap_slope_with_pressure_meV_per_GPa": 76.5, "gap_slope_with_log_volume_eV": -7.99, "least_direct_gap_slope_with_log_volume_eV": -6.9, "hydrostatic_bulk_modulus_GPa": 105}, "measured": ["Measured on SnO2 (rutile, P42/mnm): bulk modulus 218 GPa (K' fixed at 7).", "Measured on SnO2 (cassiterite (rutile structure), P42/mnm): bulk modulus 212.3 GPa (298 K, adiabatic).", "Measured on SnO2 (rutile, P42/mnm): bulk modulus 212.3 GPa."], "structure": {"cell": {"a": 10.655, "c": 3.19}, "sites": [["Sn", "8h", 0.1505, 0.334, 0], ["O", "8h", 0.0412, 0.6599, 0], ["O", "8h", 0.2903, 0.6566, 0]], "relaxed_in": "r²SCAN", "starting_structure": "a calculated one from the Materials Project"}, "ground_state": {"method": "r²SCAN", "program": "dft", "energy_above_hull_meV_per_atom": 107, "band_gap_eV": 2.62, "band_gap_with_spin_orbit_eV": 2.62, "magnetic_order": "none"}, "notes_on_the_results": {"notes": ["With 2% less and more volume (steps of 0.02 in ln V), and the shape and atoms relaxed, the pressure changes by +2.17 and −2.01 GPa, which is a bulk modulus of 105 GPa. Each 1% of volume changes a by 0.43% and c by 0.14%.", "The r²SCAN gap changes by +161 meV when squeezed and by −158 meV when stretched, so dE/d ln V is −7.99 eV and dE/dP is 76.5 meV per GPa.", "The least direct gap changes by +134 meV when squeezed and by −142 meV when stretched, so its dE/d ln V is −6.90 eV and its dE/dP is 66.0 meV per GPa.", "The remaining notes are on the crystal's structure and ground state.", "The crystal lies 107 meV per atom above another structure of this formula, one from the Materials Project in space group P4_2/mnm."]}, "run_times": {"this_property": ["r²SCAN relaxation in a fixed cell, 5 runs (12 atoms, 324 k-points): from 9 s (5 steps) to 17 s (3 steps) on 16 vCPUs, summing to 59 s.", "r²SCAN single point with band energies, 3 runs (12 atoms, 81 k-points, bands at 22 k-points): 7 to 8 s each on 4 vCPUs (Intel Xeon), summing to 22 s.", "Together these used 17 vCPU-minutes."]}}